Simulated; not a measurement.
{"property": "formation energy and charge levels of a defect in a 2D semiconductor or insulator", "host": "monolayer GaS (GaSe type)", "formula": "GaS", "defect": "Ge on a site of S", "symbol": "Ge_S", "series": ["Atoms on a site of S, in monolayer GaS, with what is put in changing", "Monolayers with Ge on the site of an anion, with the host changing"], "method": "Plane-wave PAW DFT in our DFT code, on a free-standing monolayer that repeats only in its plane, with no symmetry and no vibrations. r²SCAN+rVV10 made 84 rough relaxations in a cell of 48 sites at one k-point, from different sites, remade bonds, random moves and net spins, and from the lowest neutral shapes among 120 relaxations in a learned potential. The search had no starts from the learned potential PET-MAD. In 3,051 other cases its starts gave a neutral form over 0.1 eV (4% of a typical gap) below the other first starts' in 1.0%, and such a form of another defect in 2.4%. That test covered only neutral states. r²SCAN+rVV10 relaxed the lowest few at each charge in the main cell of 144 sites at Γ, and HSE06, which has no dispersion here, relaxed the lowest few of those, and each charge's shape at the next. r²SCAN+rVV10 also tried HSE06's lowest. rev-vdW-DF2 relaxed only r²SCAN+rVV10's lowest, or failing that HSE06's. Each of these three functionals has its own lattice, which is held. Forces were brought under 0.025 eV/Å. The charges from −2 to +2 were tried. The screened hybrid is a single point on HSE06's structure. It is r²SCAN with a share of exact exchange that follows the sheet's calculated screening, from 15% at short range to 100% at long range. Spin–orbit coupling is only in the values that name it, which are single points with any moment along the normal. Each listed charge's lowest state in the main cell was tested by our DFT code's search for lower electronic states. A charged cell is corrected to a lone defect by our own form of the dielectric-slab correction (after Komsa and others, Phys. Rev. X 4, 031044), with r²SCAN+rVV10's static polarisabilities and the far atoms' potentials.", "lab_check_and_known_error": "This kind missed its lab check for levels, sites and ionisation energies, and passed it for the type of doping. The levels were measured by tunnelling in Mo and W dichalcogenides on substrates, while these sheets are free, and are themselves uncertain by 0.1 to 0.35 eV. With spin–orbit shifts added, HSE06's one-electron levels missed 21 measured depths by 0.30 eV on average (14% of the gap, against a mark of 10%), mostly by being shallower, and ordered 87% of clearly different pairs rightly. Its charge transition levels missed 12 by 0.29 eV (15%), the screened hybrid's by 0.27 (14%), and both ordered only 55% rightly. HSE06 had the measured type of doping in 24 of 26 cases, and the site, shape or spin in 10 of 14, some of them measured on thicker crystals, and two hosts' ionisation energies missed by 3% on average. Before doubtful measurements were set aside those were 25 of 29, 10 of 15 and, for three hosts, 6%. No formation energy was checked against a measurement. In r²SCAN+rVV10, and mostly in Mo and W dichalcogenides, a cell about twice as large moved formation energies and levels by 0.02 eV on average (under 1% of the mean energy or gap), though a shallow carrier's can move by 0.2. In that functional VASP repeated 49 formation energies to 0.02 eV on average (0.7% of their mean size), and 99 levels to under 0.01 eV (0.3% of the gap). In 59 cases from across this kind, a search with three times the starts found an HSE06 state that was over 0.1 eV lower (4% of a typical gap) at 10 of 195 charges, by up to 0.85 eV, though at none in a Mo or W dichalcogenide.", "definitions": "A defect counts as named while its guests stay near their sites and no other atom leaves its own by most of a bond. Other defects of the same atoms, such as swaps, weren't searched in full. Charge transition levels are thermodynamic, between the lowest shapes and spins found at each charge, and include the weakly screened energy of charging a sheet in vacuum. Of the band gaps, only the screened hybrid's and G₀W₀'s have that energy too, so a level just beyond another method's edge (a negative depth) can be inside a free sheet's gap. The screened hybrid's depths can be a few tenths of an eV too large, as its gap is mostly wider than G₀W₀'s and lacks spin–orbit coupling. A substrate or a dielectric would narrow the gap, and make donors and acceptors shallower. A carrier spreads over the cell if its mean weight on the outer half of the atoms is over 60% of that on all. A charge that is only such a carrier isn't counted, and a method that doesn't hold a charge has no value for its levels. A defect that is positive at mid-gap acts as a donor, and one that is negative as an acceptor, while a neutral one may still be a deep trap. There two charges are given where a level lies within 0.1 eV, and a neutral defect's spread carrier counts as given up. The screening length is 2π times the in-plane polarisability. One-electron levels are Kohn–Sham eigenvalues above that method's valence band, aligned by the far atoms with no charge correction. They're among the ten bands on either side of the last filled one, less those that spread over the cell. Without spin or spin–orbit coupling each holds two electrons. HSE06's solid reservoirs have r²SCAN+rVV10's cells, which are scaled to its own minimum unless they hold layers, chains or molecules. In a limit that is rich in one of the host's elements, the monolayer sets the other's, and no further compound is considered. A method in which the monolayer is unstable against its elements has no such limits. Heights count from the bent sheet, and nearest atoms are in Å from the defect's middle, with z along the normal. Moments are Hirshfeld's. A small v is a vacancy.", "notes": ["Ge_S(0) is counted, in r²SCAN+rVV10 and the runs that start from it, with another shape. There: One Ge lies 0.40 Å inwards from a site of S, with 3 Ga at 2.35 Å.", "In the screened hybrid the charge +2 isn't listed as stable, since it's the lowest only at Fermi levels where the perfect sheet itself traps carriers, or within 0.05 eV of those.", "In HSE06 the charge -2 is stable over less than 0.15 eV, which is within the method's error."], "host_values": {"lattice_constants_Å": {"HSE06": [3.598], "r²SCAN+rVV10": [3.577], "rev-vdW-DF2": [3.61]}, "bonds_in_HSE06_Å": {"Ga–S": [2.33], "Ga–Ga": [2.46]}, "band_gap_eV": {"HSE06": 3.24, "screened hybrid": 4.29, "r²SCAN+rVV10": 2.81, "rev-vdW-DF2": 2.43, "r²SCAN+rVV10 with spin–orbit coupling": 2.8, "G₀W₀ from r²SCAN, on HSE06's structure": 4.25}, "valence_band_from_the_vacuum_eV": {"HSE06": -6.78, "screened hybrid": -7.34, "r²SCAN+rVV10": -6.49, "rev-vdW-DF2": -6.45, "r²SCAN+rVV10 with spin–orbit coupling": -6.49}, "static_screening_length_in_r²SCAN+rVV10_Å": 32.8, "carriers_trapped_by_the_perfect_sheet": {"about": "In the same cells and methods, the sheet with no defect was searched for a pair of holes or of electrons that traps itself, from joined atoms and broken bonds, and in HSE06 for a single carrier, from a few distortions. A positive depth means that they are lower trapped than in the band, and a negative one that the state is metastable. No barrier to trapping was calculated, and none of this was checked against a measurement.", "states": [{"carriers": "two electrons", "structure_in_HSE06": "Of the host's atoms, these have drawn together: Ga–Ga from 4.36 to 2.71 Å. Of the host's atoms, these have drawn apart: Ga–S from 2.33 to 3.26 Å and Ga–S from 2.33 to 3.27 Å.", "transition": "(0/-2)", "below_the_conduction_band_eV": {"HSE06": -0.64, "screened hybrid": -0.13, "r²SCAN+rVV10": -0.77}}, {"carriers": "a hole", "structure_in_HSE06": "No bond is made or broken. The largest moment is 0.12 μB, on Ga.", "transition": "(+1/0)", "above_the_valence_band_eV": {"HSE06": -0.27, "screened hybrid": 0.25}}, {"carriers": "two holes", "structure_in_HSE06": "Of the host's atoms, these have drawn apart: Ga–Ga from 2.46 to 4.32 Å.", "transition": "(+2/0)", "above_the_valence_band_eV": {"HSE06": -0.43, "screened hybrid": 0.01, "r²SCAN+rVV10": -0.83}}]}, "formation_energy_eV_per_formula_unit": {"HSE06": -1.55, "r²SCAN+rVV10": -1.46, "rev-vdW-DF2": -1.28}}, "formation_energy_when_neutral_eV": {"caution": "Some of these results are doubtful; see the notes after them.", "from diamond-structure Ge and α-S": {"HSE06": 3.32, "r²SCAN+rVV10": 3.45, "rev-vdW-DF2": 3.1}, "on the two limits": "They are lower bounds, since a guest's own compounds with the host's elements may form first, which can raise them by several eV.", "Ga-rich, with Ge from diamond-structure Ge": {"HSE06": 1.77, "r²SCAN+rVV10": 1.99, "rev-vdW-DF2": 1.82}, "S-rich, with Ge from diamond-structure Ge": {"HSE06": 3.32, "r²SCAN+rVV10": 3.45, "rev-vdW-DF2": 3.1}, "notes_on_the_results": {"caution": ["At the charge 0, r²SCAN+rVV10 has another shape or spin than HSE06, and rev-vdW-DF2 starts from that."]}}, "charge_with_the_Fermi_level_at_mid_gap": {"HSE06": "0", "screened hybrid": "0", "r²SCAN+rVV10": "0", "rev-vdW-DF2": "0"}, "charges_stable_within_the_gap": {"HSE06": [1, 0, -1, -2], "screened hybrid": [1, 0, -1, -2]}, "charge_transition_levels": [{"transition": "(+2/+1)", "from_the_vacuum_eV": {"HSE06": -7.01, "screened hybrid": -7.19, "r²SCAN+rVV10": -7.14, "rev-vdW-DF2": -7.16, "r²SCAN+rVV10 with spin–orbit coupling": -7.14}, "above_the_valence_band_eV": {"HSE06": -0.23, "screened hybrid": 0.14, "r²SCAN+rVV10": -0.65, "rev-vdW-DF2": -0.72, "r²SCAN+rVV10 with spin–orbit coupling": -0.65}, "below_the_conduction_band_eV": {"HSE06": 3.47, "screened hybrid": 4.15, "r²SCAN+rVV10": 3.46, "rev-vdW-DF2": 3.14, "r²SCAN+rVV10 with spin–orbit coupling": 3.46}, "notes_on_the_results": {"caution": ["In HSE06 and the screened hybrid the perfect sheet's own level for trapped holes is deeper than this one or within 0.2 eV of it, so in this step the defect holds them little better, if at all."]}}, {"transition": "(+1/0)", "caution": "Some of these results are doubtful; see the notes after them.", "from_the_vacuum_eV": {"HSE06": -6.48, "screened hybrid": -6.54, "r²SCAN+rVV10": -6.48, "rev-vdW-DF2": -6.47, "r²SCAN+rVV10 with spin–orbit coupling": -6.48}, "above_the_valence_band_eV": {"HSE06": 0.29, "screened hybrid": 0.79, "r²SCAN+rVV10": 0.02, "rev-vdW-DF2": -0.02, "r²SCAN+rVV10 with spin–orbit coupling": 0.01}, "below_the_conduction_band_eV": {"HSE06": 2.95, "screened hybrid": 3.5, "r²SCAN+rVV10": 2.79, "rev-vdW-DF2": 2.45, "r²SCAN+rVV10 with spin–orbit coupling": 2.79}, "notes_on_the_results": {"caution": ["At the charge 0, r²SCAN+rVV10 has another shape or spin than HSE06, and rev-vdW-DF2 starts from that."]}}, {"transition": "(0/-1)", "caution": "Some of these results are doubtful; see the notes after them.", "from_the_vacuum_eV": {"HSE06": -4.69, "screened hybrid": -4.87, "r²SCAN+rVV10": -4.82, "rev-vdW-DF2": -4.89, "r²SCAN+rVV10 with spin–orbit coupling": -4.82}, "above_the_valence_band_eV": {"HSE06": 2.09, "screened hybrid": 2.46, "r²SCAN+rVV10": 1.67, "rev-vdW-DF2": 1.55, "r²SCAN+rVV10 with spin–orbit coupling": 1.67}, "below_the_conduction_band_eV": {"HSE06": 1.15, "screened hybrid": 1.83, "r²SCAN+rVV10": 1.13, "rev-vdW-DF2": 0.88, "r²SCAN+rVV10 with spin–orbit coupling": 1.13}, "notes_on_the_results": {"caution": ["At the charge 0, r²SCAN+rVV10 has another shape or spin than HSE06, and rev-vdW-DF2 starts from that."]}}, {"transition": "(-1/-2)", "from_the_vacuum_eV": {"HSE06": -3.67, "screened hybrid": -3.61, "r²SCAN+rVV10": -3.68, "rev-vdW-DF2": -4.05, "r²SCAN+rVV10 with spin–orbit coupling": -3.67}, "above_the_valence_band_eV": {"HSE06": 3.11, "screened hybrid": 3.72, "r²SCAN+rVV10": 2.82, "rev-vdW-DF2": 2.4, "r²SCAN+rVV10 with spin–orbit coupling": 2.82}, "below_the_conduction_band_eV": {"HSE06": 0.13, "screened hybrid": 0.57, "r²SCAN+rVV10": -0.01, "rev-vdW-DF2": 0.03, "r²SCAN+rVV10 with spin–orbit coupling": -0.01}}], "agreement_of_the_methods": "HSE06, r²SCAN+rVV10 and rev-vdW-DF2 agree on the sign of the formation energy from the elements, and span 0.35 eV, or 10% of the largest. HSE06, screened hybrid, r²SCAN+rVV10 and rev-vdW-DF2 agree on its charge at mid-gap. From the vacuum, the 4 functionals' (+2/+1) levels span 0.18 eV, or 6% of HSE06's gap. From the vacuum, the 4 functionals' (+1/0) levels span 0.07 eV, or 2% of HSE06's gap. From the vacuum, the 4 functionals' (0/-1) levels span 0.20 eV, or 6% of HSE06's gap. From the vacuum, the 4 functionals' (-1/-2) levels span 0.44 eV, or 14% of HSE06's gap.", "states": [{"charge": 2, "method": "HSE06", "net_spin_μB": 0, "structure": "One Ga lies 0.99 Å outwards and 0.26 Å sideways from a site of Ga, with 3 S at 2.19 (×2) and 2.25 Å. From it, that site's other neighbours are 1 Ga at 3.45 Å. One S lies 1.04 Å inwards and 0.40 Å sideways from a site of S, with 4 Ga at 2.25, 2.49, 2.52 and 2.58 Å. One Ge lies 1.47 Å inwards and 0.44 Å sideways from a site of S, with 4 Ga at 2.34, 2.40, 2.45 and 2.48 Å. Of the host's atoms, these have drawn apart: Ga–Ga from 2.46 to 3.56 Å. The sheet bends by 0.5 Å across the cell.", "Bader_charges_e": ["Ga +1.31", "S -1.00", "Ge -0.44"], "one_electron_levels_in_the_gap_eV": {"HSE06": ["2.59: empty, 58% on Ga, 40% on S", "2.63: empty, 64% on Ga, 34% on S", "2.79: empty, 63% on Ga, 34% on S", "3.00: empty, 59% on Ga, 39% on S", "3.13: empty, 62% on Ga, 36% on S"], "r²SCAN+rVV10 with spin–orbit coupling": ["2.07 (×2): empty", "2.15 (×2): empty", "2.31 (×2): empty", "2.54 (×2): empty", "2.66 (×2): empty", "2.74 (×2): empty"]}, "charge_correction_eV": 3.22, "nearest_atoms": ["Ga 0.11 1.00 -2.32", "S -1.59 0.06 -1.18", "Ge 1.67 -0.64 0.82", "S -0.12 3.15 -2.64", "S 1.91 -0.14 -2.83", "Ga 1.66 -2.50 2.25", "Ga -0.40 0.55 1.06", "Ga 3.62 0.84 0.81", "Ga 1.73 -1.97 -1.28", "Ga -3.89 1.01 -0.98", "Ga -1.81 -2.43 -0.79", "S -3.58 -3.20 -2.05", "S -0.12 2.71 1.81", "S 3.44 2.81 2.02", "S -5.42 -0.21 -2.20", "S -0.07 -3.22 -2.04", "S 5.25 -0.14 2.14", "Ga -3.87 0.86 1.47", "Ga 1.84 4.05 -1.55", "S -3.76 2.87 -2.33"], "next_states_found": [{"higher_by_eV": {"HSE06": 0.07}, "net_spin_μB": 0, "structure": "One Ga lies 1.03 Å outwards and 0.12 Å sideways from a site of Ga, with 3 S at 2.21 Å. From it, that site's other neighbours are 1 Ga at 3.77 Å. One Ge lies 1.52 Å inwards and 0.40 Å sideways from a site of S, with 4 Ga at 2.35, 2.39, 2.46 and 2.51 Å. Those two sites are 4.10 Å apart. Of the host's atoms, these have drawn apart: Ga–Ga from 2.46 to 3.56 Å. The sheet bends by 0.4 Å across the cell."}, {"higher_by_eV": {"HSE06": 0.41}, "net_spin_μB": 2, "structure": "One Ge lies 1.51 Å inwards from a site of S, with 1 S at 2.36 Å and 3 Ga at 2.51 Å."}]}, {"charge": 1, "method": "HSE06", "net_spin_μB": 1, "structure": "One Ge lies 1.32 Å inwards from a site of S, with 1 S at 2.40 Å and 3 Ga at 2.44 (×2) and 2.46 Å.", "largest_moments_μB": ["Ge 0.21", "Ga 0.20", "Ga 0.14", "S 0.08", "S 0.07"], "Bader_charges_e": ["Ge -0.01"], "one_electron_levels_in_the_gap_eV": {"HSE06": ["0.06: up, filled, 47% on Ga, 35% on S, 18% on Ge", "0.10: up, filled, 48% on Ga, 33% on S, 19% on Ge", "2.88: up, empty, 64% on Ga, 34% on S", "3.12: up, empty, 59% on Ga, 38% on S", "0.19: down, filled, 48% on Ga, 32% on S, 20% on Ge", "1.01: down, empty, 51% on Ga, 30% on S, 20% on Ge", "2.93: down, empty, 64% on Ga, 35% on S"], "r²SCAN+rVV10 with spin–orbit coupling": ["0.07: filled", "0.13: filled", "0.56: empty", "2.47: empty", "2.51: empty", "2.68: empty"]}, "charge_correction_eV": 0.8, "nearest_atoms": ["Ge 0.01 -0.01 1.08", "S 0.05 -0.03 -1.31", "Ga -0.06 -2.44 1.25", "Ga 2.08 1.27 1.25", "Ga -2.11 1.22 1.36", "Ga -1.99 1.15 -1.19", "Ga -0.01 -2.52 -1.19", "Ga 2.18 1.27 -1.20"], "next_states_found": [{"higher_by_eV": {"HSE06": 0.05}, "net_spin_μB": 1, "structure": "One Ga lies 1.02 Å outwards and 0.24 Å sideways from a site of Ga, with 2 S at 2.24 and 2.26 Å and 1 Ge at 2.33 Å. From it, that site's other neighbours are 1 Ga at 3.57 Å. One Ge lies 1.30 Å inwards and 0.44 Å sideways from a site of S, with 4 Ga at 2.33, 2.48 (×2) and 2.52 Å. Those two sites are 2.34 Å apart. The sheet bends by 0.3 Å across the cell."}]}, {"charge": 0, "method": "HSE06", "net_spin_μB": 0, "structure": "One S lies 1.11 Å inwards from a site of S, with 1 Ge at 2.43 Å and 3 Ga at 2.46 Å. One Ge lies 1.06 Å inwards from a site of S, with 3 Ga at 2.40 Å and 1 S at 2.43 Å. Those two sites are 4.60 Å apart, one above the other.", "Bader_charges_e": ["S -0.98", "Ge -0.11"], "one_electron_levels_in_the_gap_eV": {"HSE06": ["0.38 (×2): filled, 49% on Ga, 31% on S, 20% on Ge", "3.07: empty, 63% on Ga, 35% on S"], "r²SCAN+rVV10 with spin–orbit coupling": ["0.21 (×2): filled", "0.25 (×2): filled", "1.52 (×2): empty"]}, "nearest_atoms": ["S 0.00 0.00 -1.12", "Ge 0.00 0.00 1.31", "Ga 0.00 -2.40 1.36", "Ga -2.08 1.20 1.35", "Ga 2.08 1.20 1.36", "Ga 0.00 -2.46 -1.09", "Ga -2.13 1.23 -1.09", "Ga 2.13 1.23 -1.09"], "next_states_found": [{"higher_by_eV": {"HSE06": 0.07}, "net_spin_μB": 0, "structure": "One Ge lies 0.40 Å inwards from a site of S, with 3 Ga at 2.37 Å."}]}, {"charge": -1, "method": "HSE06", "net_spin_μB": 1, "structure": "One Ge lies 0.08 Å outwards from a site of S, with 3 Ga at 2.39 Å.", "largest_moments_μB": ["Ge 0.57", "Ga 0.06", "Ga 0.06", "Ga 0.06"], "Bader_charges_e": ["Ge -0.31"], "one_electron_levels_in_the_gap_eV": {"HSE06": ["0.02 (×2): up, filled, 63% on S, 35% on Ga", "0.51 (×2): up, filled, 43% on Ga, 31% on S, 26% on Ge", "1.21: up, filled, 43% on Ge, 37% on Ga, 20% on S", "0.03 (×3): down, filled, 64% on S, 35% on Ga", "0.66 (×2): down, filled, 44% on Ga, 29% on S, 27% on Ge", "2.57: down, empty, 42% on Ge, 40% on Ga, 18% on S"], "r²SCAN+rVV10 with spin–orbit coupling": ["0.03 (×5): filled", "0.48: filled", "0.53: filled", "0.59: filled", "0.64: filled", "1.10: filled", "2.11: empty"]}, "charge_correction_eV": 0.77, "nearest_atoms": ["Ge 0.00 0.00 2.50", "Ga 0.00 -2.14 1.45", "Ga -1.85 1.07 1.45", "Ga 1.85 1.07 1.45", "S -1.85 3.23 2.39", "S 1.87 -3.22 2.39", "S 3.72 -0.01 2.39", "S 1.85 3.23 2.39", "S -1.87 -3.22 2.39", "S -3.72 -0.01 2.39"], "next_states_found": [{"higher_by_eV": {"HSE06": 1.28}, "net_spin_μB": 1, "structure": "One S lies 1.12 Å inwards from a site of S, with 1 Ge at 2.42 Å and 3 Ga at 2.48 Å. One Ge lies 1.05 Å inwards from a site of S, with 3 Ga at 2.41 Å and 1 S at 2.42 Å. Those two sites are 4.60 Å apart, one above the other."}]}, {"charge": -2, "method": "HSE06", "net_spin_μB": 0, "structure": "One Ge lies 0.63 Å outwards from a site of S, with 3 Ga at 2.44 Å. The sheet bends by 0.2 Å across the cell.", "Bader_charges_e": ["Ge -0.22"], "one_electron_levels_in_the_gap_eV": {"HSE06": ["0.05 (×2): filled, 63% on S, 37% on Ga", "0.09: filled, 62% on S, 36% on Ga", "0.21 (×2): filled, 64% on S, 35% on Ga", "1.06 (×2): filled, 44% on Ga, 29% on Ge, 28% on S", "1.35: filled, 41% on Ga, 37% on Ge, 22% on S"], "r²SCAN+rVV10 with spin–orbit coupling": ["0.04 (×4): filled", "0.09 (×2): filled", "0.21 (×4): filled", "0.99 (×2): filled", "1.04 (×2): filled", "1.24 (×2): filled"]}, "charge_correction_eV": 3.17, "nearest_atoms": ["Ge 0.00 0.00 3.08", "Ga 0.00 -1.89 1.54", "Ga -1.64 0.94 1.54", "Ga 1.63 0.94 1.54", "S 1.83 3.21 2.39", "S -1.84 3.21 2.39", "S 1.86 -3.19 2.39", "S 3.70 -0.02 2.39", "S -1.86 -3.19 2.39", "S -3.70 -0.02 2.39"]}], "lowest_neutral_shapes_of_the_search": [{"method": "r²SCAN+rVV10, roughly, in the small cell", "above_the_lowest_eV": 0.0, "net_spin_μB": 0, "structure": "One Ge lies 0.41 Å inwards from a site of S, with 3 Ga at 2.34 Å."}, {"method": "r²SCAN+rVV10, roughly, in the small cell", "above_the_lowest_eV": 0.06, "net_spin_μB": 0, "structure": "One S lies 1.04 Å inwards from a site of S, with 1 Ge at 2.45 Å and 3 Ga at 2.45 Å. One Ge lies 1.09 Å inwards from a site of S, with 3 Ga at 2.39 Å and 1 S at 2.45 Å. Those two sites are 4.58 Å apart, one above the other."}, {"method": "r²SCAN+rVV10, roughly, in the small cell", "above_the_lowest_eV": 0.14, "net_spin_μB": 0, "structure": "One Ga lies 1.03 Å outwards and 0.25 Å sideways from a site of Ga, with 2 S at 2.25 Å and 1 Ge at 2.28 Å. From it, that site's other neighbours are 1 Ga at 3.39 Å. One Ge lies 1.09 Å inwards and 0.34 Å sideways from a site of S, with 4 Ga at 2.28, 2.40 (×2) and 2.55 Å. Those two sites are 2.33 Å apart. The sheet bends by 0.1 Å across the cell."}, {"method": "r²SCAN+rVV10, roughly, in the small cell", "above_the_lowest_eV": 0.53, "net_spin_μB": 2, "structure": "One Ge lies 0.11 Å outwards and 0.06 Å sideways from a site of S, with 3 Ga at 2.42 (×2) and 2.54 Å."}], "run_times": ["r²SCAN+rVV10 single point in our DFT code (48 atoms): 14 s on 4 vCPUs (AMD EPYC).", "r²SCAN+rVV10 rough relaxations of the search, up to eight in turn, in our DFT code, 18 runs (48 atoms): 46 to 684 s each on 4 vCPUs (AMD EPYC 9755).", "relaxations with a learned potential, and not DFT (48 atoms): 2 s on one shared H100.", "r²SCAN+rVV10 single point in our DFT code, 7 runs (144 atoms): 38 to 191 s each on 16 vCPUs (AMD EPYC, AMD EPYC 9755).", "r²SCAN+rVV10 relaxation in our DFT code, 14 runs (144 atoms): 119 to 534 s each on 16 vCPUs (AMD EPYC 9755, AMD EPYC 9845, Intel Xeon 6975P-C).", "HSE06 single point in our DFT code (144 atoms): 14 s on one H200.", "HSE06 relaxation in our DFT code, 16 runs (144 atoms): 13 to 47 s each on one H100.", "HSE06 search for a lower electronic state in our DFT code, 8 runs (144 atoms): 31 to 50 s each on one H100.", "r²SCAN+rVV10 search for a lower electronic state in our DFT code, 8 runs (144 atoms): 207 to 379 s each on 16 vCPUs (AMD EPYC 9755, Intel Xeon 6975P-C).", "screened hybrid single point in our DFT code (144 atoms): 35 s on one H200.", "screened hybrid single point with a search for a lower electronic state in our DFT code, 5 runs (144 atoms): 42 to 98 s each on one H100.", "rev-vdW-DF2 single point in our DFT code (144 atoms): 43 s on 16 vCPUs (AMD EPYC).", "rev-vdW-DF2 relaxation with a search for a lower electronic state in our DFT code, 5 runs (144 atoms): 117 to 573 s each on 16 vCPUs (AMD EPYC 9755, AMD EPYC 9845, Intel Xeon 6975P-C).", "r²SCAN+rVV10 spin–orbit single point in our DFT code (144 atoms): 12 s on one H200.", "r²SCAN+rVV10 spin–orbit single point with a search for a lower electronic state in our DFT code, 5 runs (144 atoms): 13 to 40 s each on one H100."]}